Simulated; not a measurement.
{"formula": "La8ScIn2", "space_group": "Immm", "property": "electric field gradients and quadrupole couplings", "method": {"name": "r²SCAN", "program": "dft", "known_error": "In our tests on 74 crystals, none a known magnet or with a U, 83 quadrupole couplings lay typically 10% from the measured ones, but small ones can be far off, and in four salts with nearly degenerate d orbitals Fe's Mössbauer splittings were mostly 1.6 to 3 times too large."}, "notes": ["The gradients are for atoms at rest. Vzz is the tensor's principal value of largest size. A coupling is the size of eQVzz/h, for the isotope's tabulated quadrupole moment Q (Stone, IAEA, INDC(NDS)-0833, 2021). A site's number counts its element's sites in the structure's order.", "Spin–orbit coupling is left out, which can move the gradients at and beside In. In our tests it moved some heavy elements' by next to nothing, and Bi's in Bi₂Se₃ by over half.", "At La1, La2, La3 and Sc, a coarser mesh of k-points may change the gradient by up to a quarter, or by 0.04 × 10²¹ V/m² where it is small.", "The gradients are those of the magnetic state, whose order, uneven filling of the orbitals or slight distortion can give a site a gradient or an asymmetry that the structure's symmetry forbids. Where it makes a site's atoms differ, the largest is given. An NQR line leaves out the hyperfine field of that order, which would split it."], "caution": "Some of these results are doubtful; see the notes after them.", "structure": {"cell": {"a": 5.31, "b": 8.928, "c": 15.923}, "sites": [["La", "4g", 0, 0.327, 0], ["La", "4i", 0, 0, 0.1439], ["La", "8l", 0, 0.2214, 0.3438], ["Sc", "2b", 0, 0.5, 0.5], ["In", "4j", 0.5, 0, 0.3049]], "relaxed_in": "r²SCAN", "starting_structure": "a calculated one from the Alexandria database"}, "values": {"sites": {"La1": {"Vzz_1e21_V_per_m2": -4.96, "asymmetry": 0.68, "isotope": "139La", "quadrupole_coupling_size_MHz": 24.7, "highest_NQR_line_MHz": 5.04}, "La2": {"Vzz_1e21_V_per_m2": 11.9, "asymmetry": 0.64, "isotope": "139La", "quadrupole_coupling_size_MHz": 59.3, "highest_NQR_line_MHz": 12.2}, "La3": {"Vzz_1e21_V_per_m2": 2.79, "asymmetry": 0.94, "isotope": "139La", "quadrupole_coupling_size_MHz": 13.9, "highest_NQR_line_MHz": 2.69}, "Sc": {"Vzz_1e21_V_per_m2": -1.9, "asymmetry": 0.05, "isotope": "45Sc", "quadrupole_coupling_size_MHz": 10.1, "highest_NQR_line_MHz": 2.16}, "In": {"Vzz_1e21_V_per_m2": 4.69, "asymmetry": 0.18, "Vzz_axis": "along b", "isotope": "115In", "quadrupole_coupling_size_MHz": 87.6, "highest_NQR_line_MHz": 14.6}}}, "ground_state": {"method": "r²SCAN", "program": "dft", "energy_above_hull_meV_per_atom": 85, "magnetic_order": "antiferromagnetic"}, "notes_on_the_results": {"notes": ["By Löwdin's projections, In's p orbital along the axis of Vzz holds 0.77 electrons, and the two across it 0.80 each on average. These counts move charge from anions to cations, so they compare only between sites with like neighbours, and to about 0.03 electron. In our tests an imbalance of under 0.2 electron followed the gradient poorly.", "Where the asymmetry is near 1, Vzz's sign and axis say little.", "The remaining notes are on the crystal's structure and ground state.", "DFT often gives a metal weak moments that the real one lacks, so this one's may not be real."]}, "run_times": {"this_property": ["r²SCAN single point with electric field gradients, 2 runs (22 atoms, spin-polarised): 2.0 min (120 k-points) and 2.3 min (270 k-points) on 16 vCPUs (Intel Xeon).", "r²SCAN single point (22 atoms, 120 k-points, spin-polarised): 2.4 min on 16 vCPUs (Intel Xeon).", "Together these used 1.8 vCPU-hours."]}}